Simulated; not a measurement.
{"fragment": "SiF", "formula": "SiF", "face": "IrSi(011)", "about": "Part of a network of reactions for the thermal atomic layer deposition of IrSi on itself. The slab was cut from the crystal at rev-vdW-DF2's lattice (a = 5.556, b = 3.295, c = 6.265 Å), and is 7.4 Å thick, with its lowest 50% of atoms held and Si outermost. In rev-vdW-DF2 it had the lowest surface energy, by only 1 to 3%, of 38 endings of 9 low-index faces that aren't polar, each in its smallest cell, at chemical potentials midway between those of the film's equilibria with its two neighbouring solids. In rev-vdW-DF2's tests of this slab with Cl, CO and an adatom, a finer k-mesh than the energies' moved an energy of adsorption by up to 0.03 eV (1.6%), and more held layers by 0.07 eV (4.1%), where the percentages are of those energies' mean size.", "method": "Plane-wave PAW DFT. rev-vdW-DF2 made the structures and vibrations, from starts that learned potentials proposed, and r²SCAN+rVV10, optB88-vdW and RPBE are single points on those structures. optB88-vdW is close kin to rev-vdW-DF2, so their agreement shows little, and RPBE has no dispersion, so it binds large fragments too weakly. A star marks what is adsorbed. Each fragment is alone in its cell on a clean face, where a film that grows is crowded and rough. Energies are electronic, with no zero-point energy unless they say so. The slab is Ir48Si48, with its lowest 48 atoms held, in a cell of 1.57 nm² by 22.5 Å, with a dipole correction. Its k-mesh is 2×2 shifted for structures and 2×2 shifted for energies, which are extrapolated from a Gaussian smearing of 0.2 eV. Each energy had a search for lower electronic states. rev-vdW-DF2's also tested for a magnet, and the other methods have spin only where it found one. Free molecules and solids were relaxed in rev-vdW-DF2 too, in cells and meshes of their own, and each method has one cutoff for them and the slab. Atoms count as bonded within 1.22 times the sum of their covalent radii plus 0.1 Å, and hollows of different stacking aren't told apart. Wavenumbers are with the slab held still, so by the reduced mass the stretch of a bond to one of its atoms is too low, by up to about half where that atom is much the lighter.", "search": "The learned potential PET-MAD relaxed 40 starts, which were made by docking it at random sites. It then tried 16 changes to the lowest. Another learned potential relaxed 48 more starts. DFT relaxed 4 of the proposed structures.", "known_errors": ["Against 9 binding energies of H, O and small molecules on Ru, Rh and Ir, derived from measurements, the mean absolute error was 0.33 eV (29% of the mean size) in rev-vdW-DF2, 0.49 (43%) in r²SCAN+rVV10, 0.33 (29%) in optB88-vdW and 0.29 (25%) in RPBE. In rev-vdW-DF2, all of them were too strong. RPBE's error is mostly that of NH₃ and two alkanes, which it binds too weakly or not at all. In rev-vdW-DF2, 7 differences between them of over 0.2 eV (0.61 on average) were 25% off, and 100% had the right sign. So rev-vdW-DF2 missed our pass mark (0.2 eV and 25%, with differences under 50% off and 85% right in sign). Trends between faces are barely tested. No measured case had a halogen, a precursor or a large ligand, or was on Mo or a compound.", "A random 75 early fragments were searched again, about three times as hard and from another seed. In rev-vdW-DF2 that found a state over 0.1 eV lower (3% of a mean formation energy) in 6 of them, by at most 0.8 eV. The larger ones among them had had about 50 to 65 starts on PET-MAD, where later ones have 112."], "first_starts_that_became_something_else_on_PET-MAD": {"F* + Si*": 10}, "formation_energy_eV": {"reaction": "HF(g) + SiH4(g) → SiF* + 2.5 H2(g)", "rev-vdW-DF2": -2.17, "r²SCAN+rVV10": -2.27, "optB88-vdW": -2.09, "RPBE": -1.8, "range": "0.47 eV, 23% of their mean size (0.18 eV without RPBE)", "signs": "agree"}, "in_rev-vdW-DF2": {"bonded": "Si to 3 Ir and 2 Si", "bonds_to_the_slab_Å": {"Si2–Ir(s)": [2.39, 2.46, 2.53], "Si2–Si(s)": [2.58, 2.65]}, "own_bonds_Å": {"F1–Si2": 1.61}, "bader_charge_e": 0.65, "bader_charges_e": {"F1": -0.86, "Si2": 1.5}, "work_function_eV": {"clean": 4.95, "with_it": 5.06}, "d_band_centre_of_the_bonded_atoms_when_clean_eV": -2.12, "largest_move_of_a_slab_atom_Å": 0.24, "wavenumbers_cm-1": "102 122 196 249 261 845", "poses_and_their_eV_above_it_on_the_structures_mesh": [["Si to 3 Ir and 2 Si", 0.0], ["Si to 2 Ir and 1 Si", 0.2], ["Si to 2 Ir", 0.37]], "structure_Å": "F1 0.00 0.00 2.46; Si2 0.07 0.04 0.85; Si(s) -0.08 0.46 -1.68; Ir(s) 0.55 -1.77 -0.63; Ir(s) 2.07 0.77 -0.38; Ir(s) -1.98 -0.68 -0.45; Si(s) -1.89 1.64 0.06"}, "run_times": ["a search for a fragment's poses with the learned potential PET-MAD (98 atoms): 134 s on 16 vCPUs (AMD EPYC).", "relaxations with a learned potential, and not DFT (98 atoms): 7 s on one shared H100.", "rev-vdW-DF2 relaxation of a slab, 5 runs (96 to 98 atoms): 55 to 642 s each on 16 vCPUs (AMD EPYC, Intel Xeon).", "rev-vdW-DF2 single point on a slab, with a search for lower electronic states, 3 runs (96 to 98 atoms): 24 to 339 s each on 16 vCPUs (AMD EPYC).", "r²SCAN+rVV10 single point on a slab, with a search for lower electronic states, 2 runs (96 to 98 atoms): 126 s each on 16 vCPUs (AMD EPYC).", "optB88-vdW single point on a slab, with a search for lower electronic states, 2 runs (96 to 98 atoms): 24 to 120 s each on 16 vCPUs (AMD EPYC, Intel Xeon).", "RPBE single point on a slab, with a search for lower electronic states, 2 runs (96 to 98 atoms): 22 to 46 s each on 16 vCPUs (AMD EPYC).", "rev-vdW-DF2 force constants of an adsorbate by finite differences in the DFT code (98 atoms): 595 s on 16 vCPUs (Intel Xeon)."]}